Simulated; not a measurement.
{"formula": "KBBr4", "space_group": "Pmn2_1", "property": "effective masses", "method": {"name": "r²SCAN+rVV10 without spin–orbit coupling or phonons, as the bare bands' conductivity masses, averaged over each edge's carriers at 300 K", "program": "The DFT code and BoltzTraP2 26.3.1", "known_error": "In our tests against HSE06 with spin–orbit coupling, r²SCAN's mean masses were 8% off for the electrons of 12 semiconductors and 13% off for the holes of nine, which were mostly too light."}, "notes": ["A carrier's mass is the harmonic mean over directions.", "The distance to the next band is the least at one k-point, among the states within 0.1 eV of the edge.", "Coordinates of k are in the reciprocal axes of the conventional cell.", "The remaining notes are on the crystal's structure and ground state.", "The gap of a halide in r²SCAN+rVV10 is typically 25 to 35% too narrow, by our tests."], "caution": "Some of these results are doubtful; see the notes after them.", "structure": {"cell": {"a": 9.371, "b": 5.944, "c": 6.551}, "sites": [["K", "2a", 0, 0.2112, 0], ["B", "2a", 0, 0.8376, 0.5349], ["Br", "2a", 0, 0.1777, 0.5147], ["Br", "2a", 0, 0.7176, 0.2454], ["Br", "4b", 0.1736, 0.7346, 0.6939]], "relaxed_in": "r²SCAN+rVV10", "starting_structure": "a calculated one from the Open Quantum Materials Database"}, "values": {"electron_mass_mₑ": 1.3, "electron_masses_by_direction_mₑ": {"along b": 0.62, "along a": 2.1, "along c": 7.7}, "electron_density_of_states_mass_mₑ": 2.2, "effective_density_of_conduction_states_at_300_K_per_cm3": 7.9e+19, "conduction_bottom_at": "zone-boundary point k = (0, 0.5, 0)", "distance_to_the_next_conduction_band_eV": 0.09, "hole_mass_mₑ": 2.8, "hole_masses_by_direction_mₑ": {"along b": 1.5, "along a": 2.8, "along c": 14}, "hole_density_of_states_mass_mₑ": 5.2, "effective_density_of_valence_states_at_300_K_per_cm3": 2.9e+20, "valence_top_at": "near k = (0, 0.5, 0.3)", "distance_to_the_next_valence_band_eV": 0.0}, "ground_state": {"method": "r²SCAN+rVV10", "program": "dft", "energy_above_hull_meV_per_atom": 15, "magnetic_order": "none"}, "notes_on_the_results": {"notes": ["The valence band comes within 0.02 eV of its top at the zone-boundary point k = (0, 0.5, 0) too.", "HSE06 puts the conduction bottom at Γ, so the electrons' masses may differ from these.", "The remaining notes are on the crystal's structure and ground state.", "The crystal's relaxation moved far from the starting structure.", "The crystal lies 15 meV per atom above another structure of this formula, one built by analogy with a form of KGaBr₄, in space group R3c."]}, "run_times": {"this_property": ["r²SCAN+rVV10 single point with band energies, 5 runs (12 atoms, 24 k-points): from 8 s (bands at 36 k-points) to 40 s (bands at 320 k-points) on 16 vCPUs (Intel Xeon), summing to 1.9 min.", "BoltzTraP2, band interpolation and Boltzmann transport (12 atoms, 8 bands, 457 irreducible k-points): 4 s on 4 vCPUs (Intel Xeon).", "Together these used 31 vCPU-minutes."]}}